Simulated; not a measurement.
{"formula": "HAsO2", "space_group": "Pna2_1", "property": "orbital make-up of the electronic states", "method": {"name": "r²SCAN+rVV10, with Löwdin's projections of the states", "program": "our DFT code", "known_error": "In our tests on 61 crystals, our DFT code and VASP agreed within 0.05 eV on a centre and 1 point on a share nine times in ten, but another choice of orbitals often changes a share by 10 to 60% of itself, and typically moves a centre by 0.1 eV, or by 0.3 for an early metal's d and 0.7 for a metal's p."}, "notes": ["Our DFT code projects the states on free atoms' orbitals, made orthogonal by Löwdin's method, and our own script averages over energy, so counts and shares are approximate.", "A shell's centre is the mean energy of the middle 80% of its filled states, over all its element's atoms, and its marks are the means around their 10% and 90% points. Its count includes its share of the bonds, so a formally empty shell has one too.", "What a shell has below the lowest energy that is counted, as in the 2s bands of N, O and F, is left out, so its count can be short.", "Energies are from the valence-band top, and states are counted down to −12 eV, or −17 for As 4s. A shell may have gaps between its marks, so its centre is a mean and needn't be a level. Weight in a distant band can pull a mark far out, and the centre too.", "The shares of the highest filled and the lowest empty state are means over any states that are degenerate with them. Those within 0.3 eV can differ, since a flatter band nearby can outweigh that state.", "The rest of the states lies in shells that aren't named, such as most elements' outer s, or in no orbital, as between the atoms.", "The remaining notes are on the crystal's structure and ground state.", "The gap in r²SCAN+rVV10 is typically 20 to 30% too narrow, by our tests."], "caution": "The crystal's structure or ground state is in some doubt; see the notes after the results.", "structure": {"cell": {"a": 8.735, "b": 5.002, "c": 4.516}, "sites": [["H", "4a", 0.0222, 0.0252, 0], ["As", "4a", 0.1188, 0.4233, 0.2032], ["O", "4a", -0.0733, 0.9272, 0.6892], ["O", "4a", 0.0681, 0.4605, 0.5839]], "relaxed_in": "r²SCAN+rVV10", "starting_structure": "a calculated one from the Alexandria database"}, "values": {"filled_shells": {"H 1s": {"electrons_per_atom": 0.3, "centre_eV": -6.79, "lower_mark_eV": -9.6, "upper_mark_eV": -3.7}, "As 4s": {"electrons_per_atom": 1.4, "centre_eV": -7.18, "lower_mark_eV": -11.2, "upper_mark_eV": -0.8}, "As 4p": {"electrons_per_atom": 1.7, "centre_eV": -3.93, "lower_mark_eV": -7.0, "upper_mark_eV": -0.7}, "O 2p": {"electrons_per_atom": 4.9, "centre_eV": -3.63, "lower_mark_eV": -8.1, "upper_mark_eV": -1.2}}, "shares_within_0.3_eV_of_the_valence_band_top_percent": {"O 2p": 57, "As 4p": 24, "As 4s": 17, "the rest": 2}, "shares_within_0.3_eV_of_the_conduction_band_bottom_percent": {"As 4p": 69, "O 2p": 13, "As 4s": 2, "H 1s": 1, "the rest": 15}, "shares_of_the_highest_filled_state_percent": {"O 2p": 60, "As 4p": 21, "As 4s": 16, "the rest": 2}, "shares_of_the_lowest_empty_state_percent": {"As 4p": 72, "O 2p": 10, "As 4s": 2, "H 1s": 1, "the rest": 15}}, "ground_state": {"method": "r²SCAN+rVV10", "program": "our DFT code", "energy_above_hull_meV_per_atom": 17, "magnetic_order": "none"}, "notes_on_the_results": {"notes": ["The remaining notes are on the crystal's structure and ground state.", "The crystal's relaxation moved far from the starting structure."]}, "run_times": {"this_property": ["Our DFT code, r²SCAN+rVV10 single point with density of states (16 atoms, 90 k-points, 924-point k-mesh for the density of states): 42 s on 16 vCPUs (Intel Xeon)."]}}